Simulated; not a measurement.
{"formula": "Ba2Ir3AgSn4", "space_group": "P-4m2", "property": "Mössbauer parameters", "of": {"nucleus": "119Sn"}, "method": {"name": "r²SCAN", "program": "dft", "known_error": "In our tests its isomer shifts missed 27 measured ones by 0.12 mm/s on average, and its splittings were typically a quarter off, and too large for tin(II)."}, "notes": ["The parameters are for atoms at rest. Velocities are for the γ ray of 23.87 keV. The splitting has the sign of eQVzz, for the excited level's tabulated quadrupole moment Q of −132 mb (Stone, IAEA, INDC(NDS)-0833, 2021). A site's number counts its element's sites in the structure's order.", "The isomer shift is against CaSnO₃ or SnO₂, from the density at the nucleus by a straight line that is fitted to the measured shifts of 27 sites. How well it ranks similar crystals hasn't been tested.", "Spin–orbit coupling is left out, which can move the gradients at and beside Ir and Sn. In our tests it moved some heavy elements' by next to nothing, and Bi's in Bi₂Se₃ by over half.", "Where the asymmetry is near 1, the signs and Vzz's axis say little."], "structure": {"cell": {"a": 4.731, "c": 10.748}, "sites": [["Ba", "2g", 0, 0.5, 0.2481], ["Ir", "1a", 0, 0, 0], ["Ir", "2g", 0, 0.5, 0.6232], ["Ag", "1b", 0.5, 0.5, 0], ["Sn", "1c", 0.5, 0.5, 0.5], ["Sn", "1d", 0, 0, 0.5], ["Sn", "2g", 0, 0.5, 0.8711]], "relaxed_in": "r²SCAN", "starting_structure": "a calculated one from the Alexandria database"}, "values": {"sites": {"Sn1": {"isomer_shift_mm_per_s": 1.74, "quadrupole_splitting_mm_per_s": 0.44, "Vzz_1e21_V_per_m2": -5.26, "asymmetry": 0, "Vzz_axis": "along c"}, "Sn2": {"isomer_shift_mm_per_s": 1.76, "quadrupole_splitting_mm_per_s": 0.52, "Vzz_1e21_V_per_m2": -6.24, "asymmetry": 0, "Vzz_axis": "along c"}, "Sn3": {"isomer_shift_mm_per_s": 1.79, "quadrupole_splitting_mm_per_s": -0.6, "Vzz_1e21_V_per_m2": 6.47, "asymmetry": 0.86, "Vzz_axis": "at right angles to c"}}, "mean_isomer_shift_mm_per_s": 1.77}, "ground_state": {"method": "r²SCAN", "program": "dft", "energy_above_hull_meV_per_atom": 55, "magnetic_order": "none"}, "notes_on_the_results": {"notes": ["By Löwdin's projections, Sn1's valence shell holds 1.37 s and 2.58 p electrons, of which the p orbital along the axis of Vzz holds 0.93 electrons, and the two across it 0.83 each on average; Sn2's valence shell holds 1.37 s and 2.57 p electrons, of which the p orbital along the axis of Vzz holds 0.93 electrons, and the two across it 0.82 each on average; Sn3's valence shell holds 1.41 s and 2.83 p electrons, of which the p orbital along the axis of Vzz holds 0.97 electrons, and the two across it 0.93 each on average. These counts move charge from anions to cations, so they compare only between sites with like neighbours, and to about 0.03 electron. In our tests an imbalance of under 0.2 electron followed the gradient poorly. In a few test crystals an s electron was worth about +3.6 mm/s of shift, and a p electron −0.4."]}, "run_times": {"this_property": ["r²SCAN single point with electric field gradients (10 atoms, 1,620 k-points): 32 s on 16 vCPUs (AMD EPYC).", "r²SCAN single point with electric field gradients (10 atoms, 768 k-points): 67 s on 4 vCPUs (AMD EPYC).", "r²SCAN single point (10 atoms, 384 k-points): 56 s on 4 vCPUs (AMD EPYC).", "Together these used 17 vCPU-minutes."]}}